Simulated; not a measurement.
{"formula": "CaVNiP2", "space_group": "I-4m2", "property": "plasma frequency and Fermi velocity", "method": {"name": "r²SCAN", "program": "The DFT code and BoltzTraP2 26.3.1", "known_error": "In our tests on 28 metals, its plasma frequencies missed the measured ones by 13% in the median and were mostly too high, most of all in the magnets Fe and FeSn, at 1.7 and 2.6 times the measured."}, "notes": ["BoltzTraP2 interpolated the bands from 210 irreducible k-points. The sums over the Fermi surface are at 300 K, without spin–orbit coupling. The plasma frequency is Drude's, unscreened. All electrons are taken to have one mean free path λ, which isn't calculated. Correlations that make electrons heavier are left out.", "These are the figures of the magnetic order that is given, and can change much with that order.", "The remaining notes are on the crystal's structure and ground state.", "r²SCAN can give a metal moments that are too large, or that the real one lacks, and can choose the wrong order."], "caution": "The crystal's structure or ground state is in some doubt; see the notes after the results.", "structure": {"cell": {"a": 3.841, "c": 11.228}, "sites": [["Ca", "2a", 0, 0, 0], ["V", "2c", 0, 0.5, 0.25], ["Ni", "2d", 0, 0.5, 0.75], ["P", "4e", 0, 0, 0.3619]], "relaxed_in": "r²SCAN", "starting_structure": "a calculated one from the Alexandria database"}, "values": {"plasma_frequency_eV": 2.21, "rms_fermi_velocity_1e5_m_per_s": 3.13, "resistivity_times_mean_free_path_1e-16_ohm_m2": 32.9, "lowest_plasma_frequency_eV": 2.11, "highest_plasma_frequency_eV": 2.26, "resistivity_times_mean_free_path_along_best_axis_1e-16_ohm_m2": 32.5, "resistivity_times_mean_free_path_along_worst_axis_1e-16_ohm_m2": 33.8, "spin_polarisation_of_current_percent": 86}, "ground_state": {"method": "r²SCAN", "program": "dft", "energy_above_hull_meV_per_atom": 41, "magnetic_order": "ferromagnetic", "kind_of_order_is_decided_in_this_method": false}, "notes_on_the_results": {"notes": ["The plasma frequency is 2.26 eV in the ab plane and 2.11 along c, with a root mean square of 2.21.", "The resistivity times λ is 32.5 × 10⁻¹⁶ Ω m² in the ab plane and 33.8 along c, with a harmonic mean of 32.9.", "The mean plasma frequency is 2.13 eV for the majority spin and 0.58 eV for the minority spin, which add in squares. In these sums the two spins have 0.24 and 0.07 states per eV and atom, with root-mean-square velocities of 3.43 and 1.74 × 10⁵ m/s. With one relaxation time, the current's spin polarisation is 86%, in favour of the majority spin.", "The remaining notes are on the crystal's structure and ground state.", "The magnetic order is undecided, since the lowest states are too close to rank with confidence."]}, "run_times": {"this_property": ["r²SCAN single point with band energies (5 atoms, 972 k-points, bands at 89 k-points, spin-polarised): 26 s on 4 vCPUs (AMD EPYC).", "r²SCAN single point with band energies, 2 runs (5 atoms, 972 k-points, spin-polarised): 14 s (bands at 210 k-points) and 19 s (bands at 320 k-points) on 16 vCPUs (AMD EPYC).", "BoltzTraP2, band interpolation and Boltzmann transport, 2 runs (5 atoms, 9 bands): 4 s (89 irreducible k-points) and 5 s (210 irreducible k-points) on 4 vCPUs (AMD EPYC).", "Together these used 11 vCPU-minutes."]}}